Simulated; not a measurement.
{"property": "migration barrier of a dopant or an impurity", "host": "CdTe", "host_structure": "zinc-blende", "guest": "W", "defect": "interstitial W", "charge": 1, "unpaired_electrons": 3, "choice_of_charge": "A rough first look in r²SCAN tried the charges +4, +3, +2, +1 and 0. This one was taken as the lowest of those over part of the gap. It needn't be the stable one at a given Fermi level.", "definition": "The highest point of the lowest path that was found on which the guest can travel without end in at least one direction, counted from the defect's lowest form (a form is a relaxed local minimum), at a fixed charge and spin. As for diffusion in equilibrium, the path needn't pass through that form, though a guest that starts there has to get out of it first. The guest may take a host atom's site while that atom stays beside it (within 3.3 Å for the lowest form, unless the path has a lower one, and about 4.7 Å on the way, or 0.3 Å more in the larger cell). It leaves out the energy to form the defect, and any trapping at others.", "method": "Plane-wave PAW DFT in our DFT code, on the host's r²SCAN lattice, with the supercell fixed and all atoms free. Forms were relaxed from many starts and joined by climbing-image elastic bands, in r²SCAN at 420 eV, in 64 sites with 2×2×2 k-points. The search then went on from its low forms and hops in 128 sites with one mean-value k-point. In all it took 154 relaxations and 89 bands in r²SCAN. r²SCAN's barrier is from single points on the deciding structures, at 520 eV with 2×2×2 k-points. HSE06's adds to each of those the change from r²SCAN to HSE06 in the 64-site cell, where both relaxed the forms and the bands. HSE06 had no search of its own. The number of unpaired electrons was held, and a path on which it changes could be lower. A charged cell has a uniform background, and no correction, which would nearly cancel in a barrier. There is no zero-point, thermal, spin–orbit or added dispersion term.", "known_errors": "Against measured barriers of interstitials, r²SCAN missed 13 in covalent semiconductors, mostly silicon, by 0.11 eV on average (at worst 0.75 too low); 5 of H, Li and He in TiO₂, SnO₂ and In₂O₃ by 0.42 eV on average (at worst 1.15 too low); and 10 loosely measured ones, most in nitrides, by 0.43 eV on average (at worst 1.15 too low). HSE06 did about as well. None was of a halogen or in HfO₂, ZrO₂ or Al₂O₃, and a measured barrier can include trapping or be along a harder direction. The search can miss a lower form or path. A second one, with other random starts and twice the effort, moved 3 of 97 barriers by over 0.1 eV. VASP, on the same structures, came within 0.02 eV of 18 r²SCAN barriers of closed-shell defects in hosts with a gap, on average, and 0.11 at worst.", "doubts": ["Some of these results are doubtful; see the notes after them."], "migration_barrier_eV": {"r2SCAN": 0.88, "HSE06": null}, "r2SCAN_barrier_is_for_travel": "in all three dimensions", "why_null": {"HSE06": "Its elastic band in the smaller cell didn't converge to a saddle."}, "directions": {"about": "These are r²SCAN's as relaxed, and those by extent count from form A. Directions and planes are in the conventional cell, and stand for their equivalents, which together may span more dimensions than one path does. All but the lowest had a lighter search, and so are upper bounds.", "r2SCAN_barriers_by_extent_of_travel_eV": {"in all three dimensions": 0.89}, "if_it_never_rests_on_a_host_site": {"r2SCAN_barrier_eV": 0.4, "from_a_form_whose_r2SCAN_energy_is_eV": 0.52, "which_is": "W between the sites. Nearest to the guest are 1 Cd at 2.61 Å and 3 Te at 2.70 to 2.71 Å."}}, "path": {"about": "Structures and energies here are r²SCAN's as relaxed, before the final single points, and energies count from form A. A letter stands for all of a form's copies by symmetry, and a hop may be taken either way. Up to five of the lowest forms are listed, with those on the path. Other atoms than those named may lie well off their sites.", "forms": {"A": {"r2SCAN_energy_eV": 0.0, "is": "W 0.3 Å from a site of Cd, with a displaced Cd atom 2.7 Å from it. Nearest to the guest are 1 Cd at 2.74 Å and 4 Te at 2.75 to 2.83 Å."}, "B": {"r2SCAN_energy_eV": 0.32, "is": "W 0.4 Å from a site of Cd, with a displaced Cd atom 2.8 Å from it. Nearest to the guest are 1 Cd at 2.77 Å and 4 Te at 2.77 Å."}, "C": {"r2SCAN_energy_eV": 0.52, "is": "W between the sites. Nearest to the guest are 1 Cd at 2.61 Å and 3 Te at 2.70 to 2.71 Å."}, "D": {"r2SCAN_energy_eV": 0.7, "is": "W between the sites. Nearest to the guest are 3 Te at 2.67 to 2.92 Å, 1 Cd at 2.72 Å and 1 Cd at 3.20 Å."}, "E": {"r2SCAN_energy_eV": 0.86, "is": "W between the sites. Nearest to the guest are 1 Cd at 2.77 Å, 2 Te at 2.87 Å, 2 Te at 3.08 Å and 3 Cd at 3.11 to 3.21 Å."}}, "hops": [{"hop": 1, "between": ["A", "C"], "largest_moves": "Cd by 2.6 Å, W by 1.4 Å and Te by 1.1 Å", "r2SCAN_energies_along_it_eV": [0.0, 0.19, 0.65, 0.7, 0.66, 0.57, 0.52]}, {"hop": 2, "between": ["E", "C"], "largest_moves": "W by 1.2 Å, Cd by 1.1 Å and Te by 1.0 Å", "r2SCAN_energies_along_it_eV": [0.86, 0.87, 0.84, 0.59, 0.52]}, {"hop": 3, "between": ["E", "E"], "largest_moves": "W by 0.5 Å", "r2SCAN_energies_along_it_eV": [0.86, 0.86, 0.89, 0.86, 0.86], "is_the_highest": true}], "a_sequence_of_hops_that_repeats": [1, 2, 3, 2, 1], "at_the_highest_saddle": "Nearest to the guest are 2 Cd at 2.87 Å, 4 Te at 2.97 Å and 2 Cd at 3.23 Å."}, "other_spins_with_energies_over_this_lowest_form": [{"unpaired_electrons": 5, "lowest_form_eV": {"r2SCAN": 0.41}, "top_of_its_path_eV": {"r2SCAN": 0.75}}, {"unpaired_electrons": 1, "lowest_form_eV": {"r2SCAN_in_the_smaller_cell": 0.28}, "top_of_its_path_eV": {"r2SCAN_in_the_smaller_cell": 1.15}}], "r2SCAN_as_relaxed_by_sites_in_the_supercell_eV": {"64": 0.91, "128": 0.89, "64, for the larger cell's form and saddle": 0.92}, "structures": {"about": "The cells are the host's r²SCAN ones. The atoms are those within 4.5 Å of the guest, in Å from it, as r²SCAN relaxed them. The saddle needn't lie beside the lowest form.", "space_group": "F-43m (216)", "conventional_cell_ang": [[6.557, 0.0, 0.0], [0.0, 6.557, 0.0], [0.0, 0.0, 6.557]], "supercell_ang": [[0.0, 13.115, 13.115], [13.115, 0.0, 13.115], [13.115, 13.115, 0.0]], "lowest_form": ["W 0.00 0.00 0.00", "Cd 1.55 -1.61 -1.60", "Te -1.88 -1.46 -1.37", "Te 1.26 -1.57 1.88", "Te 1.30 1.87 -1.54", "Te -1.69 1.59 1.62"], "highest_saddle": ["W 0.00 0.00 0.00", "Cd 1.92 1.50 -1.50", "Cd 1.92 -1.50 1.50", "Te -0.25 -0.02 -2.96", "Te -0.25 2.96 0.02", "Te -0.25 -2.96 -0.02", "Te -0.25 0.02 2.96", "Cd -2.22 -1.66 -1.66", "Cd -2.22 1.66 1.66", "Te 3.75 0.00 0.00", "Te -3.79 0.00 0.00"]}, "notes_on_the_results": {"doubts": ["The search reached its limit of time before it had tried every likely hop, so a lower path is likelier than usual.", "If the spin changes on the way, to 5 unpaired electrons, the barrier in r²SCAN could be as low as 0.75 eV. The crossing between the spins wasn't calculated."]}, "warnings_in_any_run_including_those_set_aside": {"cutoff_below_recommended": "The cutoff of 420 eV is below the recommended 500 eV.", "changed_orbitals": "An atom's p, d or f electrons moved to other orbitals or atoms between two SCF runs.", "neb_electronic_states": "The barrier may be based on energies from two different electronic states.", "neb_end_point": "The last end point has a residual force of 0.0615 eV/Å, so the barrier from this end point is underestimated.", "changed_spin": "The magnetic moment of an atom or the cell changed by 0.9 Bohr magnetons between two SCF runs.", "band_order_not_read": "Two electronic states cross at the path's highest point."}, "run_times": ["a first look at one charge, with several r²SCAN relaxations side by side, in our DFT code (65 atoms): 7,832 s on 16 vCPUs (AMD EPYC).", "a stretch of the search, which is many r²SCAN relaxations and elastic bands, in our DFT code, 22 runs (65 to 129 atoms): 1,079 to 8,603 s each on 32 vCPUs (AMD EPYC, Intel Xeon).", "r²SCAN single point, in our DFT code, 9 runs (65 atoms): 121 to 387 s each on 16 vCPUs (AMD EPYC).", "r²SCAN single point, at the higher cutoff and on the finer mesh, in our DFT code, 11 runs (129 atoms): 468 to 1,378 s each on 16 vCPUs (AMD EPYC).", "relaxations in r²SCAN and then in HSE06, in our DFT code, 3 runs (65 atoms): 845 to 1,023 s each on 32 vCPUs (AMD EPYC).", "elastic bands in r²SCAN and then in HSE06, with their ends' relaxations, in our DFT code, 8 runs (65 atoms): 5,113 to 7,820 s each on 32 vCPUs (AMD EPYC, Intel Xeon).", "HSE06 single point, in our DFT code, 2 runs (65 atoms): 1,894 to 1,937 s each on 16 vCPUs (AMD EPYC).", "r²SCAN single point, at the higher cutoff and on the finer mesh, in our DFT code, 4 runs (129 atoms): 466 to 1,063 s each on 32 vCPUs (AMD EPYC, Intel Xeon)."]}